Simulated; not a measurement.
{"formula": "YOsB4", "space_group": "Pbam", "property": "orbital make-up of the electronic states", "method": {"name": "r²SCAN, with Löwdin's projections of the states", "program": "our DFT code", "known_error": "In our tests on 61 crystals, our DFT code and VASP agreed within 0.05 eV on a centre and 1 point on a share nine times in ten, but another choice of orbitals often changes a share by 10 to 60% of itself, and typically moves a centre by 0.1 eV, or by 0.3 for an early metal's d and 0.7 for a metal's p."}, "notes": ["Our DFT code projects the states on free atoms' orbitals, made orthogonal by Löwdin's method, and our own script averages over energy, so counts and shares are approximate.", "A shell's centre is the mean energy of the middle 80% of its filled states, over all its element's atoms, and its marks are the means around their 10% and 90% points. Its count includes its share of the bonds, so a formally empty shell has one too.", "Energies are from the Fermi level, and states are counted down to −12 eV, or −17 for Y 4d and B 2p. A shell may have gaps between its marks, so its centre is a mean and needn't be a level. Weight in a distant band can pull a mark far out, and the centre too.", "Densities of states are of both spins, and are converged to about 5%, except beside narrow peaks and in dips. Those at the Fermi level are averaged over about 0.1 eV, so beside a steep edge they take in its tail.", "The rest of the states lies in shells that aren't named, such as most elements' outer s, or in no orbital, as between the atoms. Most metals' empty p shells aren't projected on, so their neighbours' counts and shares take in part of that weight.", "The d shell of Y is wide enough to take in part of the neighbours' states, so its weight in the filled states and at the Fermi level can be too high.", "These states are calculated without spin–orbit coupling, which would split Os 5d."], "structure": {"cell": {"a": 5.957, "b": 11.527, "c": 3.566}, "sites": [["Y", "4g", 0.1281, 0.1501, 0], ["Os", "4g", 0.1407, 0.4066, 0], ["B", "4h", 0.025, 0.691, 0.5], ["B", "4h", 0.1121, 0.5466, 0.5], ["B", "4h", 0.137, 0.97, 0.5], ["B", "4h", 0.2116, 0.8146, 0.5]], "relaxed_in": "r²SCAN", "starting_structure": "a calculated one from the Materials Project"}, "values": {"filled_shells": {"Y 4d": {"electrons_per_atom": 2.0, "centre_eV": -4.49, "lower_mark_eV": -10.1, "upper_mark_eV": -1.4}, "Os 5d": {"electrons_per_atom": 6.7, "centre_eV": -3.73, "lower_mark_eV": -7.6, "upper_mark_eV": -1.0}, "B 2p": {"electrons_per_atom": 2.5, "centre_eV": -5.17, "lower_mark_eV": -10.1, "upper_mark_eV": -2.1}}, "states_at_the_fermi_level_per_eV_per_atom": 0.14, "mean_states_per_eV_per_atom_in_ranges_from_the_fermi_level": {"−1.5 to 0 eV": 0.2, "−0.3 to 0 eV": 0.11, "0 to 0.3 eV": 0.19, "0 to 1.5 eV": 0.21}, "shares_at_the_fermi_level_percent": {"Os 5d": 43, "B 2p": 35, "Y 4d": 17, "the rest": 4}, "states_at_the_fermi_level_per_eV_per_atom_of_its_element": {"Y 4d": 0.14, "Os 5d": 0.35, "B 2p": 0.072}}, "ground_state": {"method": "r²SCAN", "program": "our DFT code", "energy_above_hull_meV_per_atom": 0, "magnetic_order": "none"}, "notes_on_the_results": {"notes": ["Within 1.5 eV of the Fermi level the density of states, per eV and atom and averaged over about 0.1 eV, is highest (0.37) at −0.85 eV. It stays above half of that from −1.18 to −0.48 eV. Within 1.5 eV of the Fermi level it is lowest (0.10) at −0.20 eV."]}, "run_times": {"this_property": ["Our DFT code, r²SCAN single point with density of states (24 atoms, 180 k-points, 1,188-point k-mesh for the density of states): 41 s on 16 vCPUs (AMD EPYC)."]}}